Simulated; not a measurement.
{"formula": "Np2Co2In", "space_group": "P4/mbm", "property": "optical response and colour of a metal", "method": {"name": "r²SCAN", "program": "dft", "known_error": "In our tests on 21 metals, its reflectance near 633 nm missed the measured one by 4 percentage points in the median, but by 19 to 28 in copper, TiN and AuAl₂, and in an earlier test by 38 in VN."}, "notes": ["The spectrum is that of independent particles, without local fields or spin–orbit coupling. The free electrons' damping isn't calculated, but taken as 0.1 eV. The transitions between bands are smeared by 0.1 eV, and their lifetimes, which would smooth peaks and dips, are left out.", "A reflectance is a flat surface's at normal incidence, and the colour is that of its mirror reflection in daylight. They and ε are means over polarisations. The film is free-standing and has that mean ε, and the sunlight is AM1.5G. The sphere is far smaller than the wavelength, and a value for a range is a mean over photon energy.", "These are the figures of the magnetic order that is given, and can change much with that order. The plasma energy and colour can be far off if the moments are false. Correlation, which makes the electrons of a narrow f band heavier, is left out, so the real plasma energies are probably lower. r²SCAN misplaces the f levels of Np, so the transitions from or to them are unreliable.", "The lowest plasmon is taken as the first energy at which ε₁ rises through zero with an ε₂ under 2, or under 5 if that zero is sharp. The strongest peak of energy loss can lie far higher. Over 8 eV ε₁ often grazes zero, so the plasmon can be many eV wide, and another zero could have counted. Its energy hasn't been tested against measurement.", "The remaining notes are on the crystal's structure and ground state.", "r²SCAN puts the magnetic metals Cr, Fe and Co too low in energy beside many of their compounds, so one that has been made can seem unstable, most of all where that element is among its competing phases.", "A partly filled 5f shell has several states in r²SCAN, and a calculation can end in one that is up to 0.1 eV per atom above the lowest, with another gap and another ranking of the magnetic orders. In our tests, r²SCAN's volumes for metals with moments on uranium, plutonium or americium ran from 6% too small to 15% too large.", "The ground state's moments on neptunium are the spins alone, without the orbital moments that spin–orbit coupling brings. The real moments on neptunium, and their order, may be quite different, and in many such metals they vanish.", "DFT can miss strong correlation in the 5f bands of neptunium, so the real states at the Fermi level may be quite different.", "r²SCAN can give a metal moments that are too large, or that the real one lacks, and can choose the wrong order."], "values": {"unscreened_plasma_energy_of_free_electrons_eV": 2.87, "least_unscreened_plasma_energy_over_polarisations_eV": 2.77, "polarisation_of_plasmon_and_onset": "none, as they are those of the mean ε", "lowest_plasmon_eV": 13.76, "interband_onset_eV": null, "reflectance_percent": {"450 nm": 53, "550 nm": 54, "633 nm": 58, "650 nm": 58}, "permittivity_at_633_nm": {"ε1": -2.1, "ε2": 23}, "interband_ε2": {"0.5 eV": 84, "0.75 eV": 61, "1 eV": 42, "1.25 eV": 38, "1.5 eV": 30, "2 eV": 22, "3 eV": 15, "5 eV": 11}, "plasmonic_quality_−ε1/ε2_at_633_nm": 0.09, "colour_CIELAB": {"L*": 79, "a*": 2, "b*": 2, "C*": 3}, "sunlight_absorbed_by_an_opaque_piece_percent": 40, "daylight_through_a_10_nm_film_percent": 22, "width_of_hyperbolic_range_eV": 0.0, "absorption_of_a_small_sphere_in_water_um2_per_um3": {"400 to 700 nm": 14, "700 to 1350 nm": 4.5}, "mean_interband_ε2_from_800_to_2500_nm": 49}, "structure": {"cell": {"a": 7.557, "c": 3.391}, "sites": [["Np", "4g", 0.1678, 0.6678, 0], ["Co", "4h", 0.3694, 0.8694, 0.5], ["In", "2b", 0, 0, 0.5]], "relaxed_in": "r²SCAN", "starting_structure": "a calculated one from the Open Quantum Materials Database"}, "ground_state": {"method": "r²SCAN", "program": "dft", "energy_above_hull_meV_per_atom": 50, "magnetic_order": "ferrimagnetic"}, "notes_on_the_results": {"notes": ["The free electrons' plasma energy is 2.87 eV (2.8 across c and 3.1 along c). The mean ε₁ first rises through zero at 0.51 eV, but with an ε₂ of 90 that is too damped to count as a plasmon. The lowest zero that is sharp, or has little loss, is the plasmon at 13.76 eV.", "The mean ε₂ of the transitions between bands is already over 1 at 0.3 eV, the lowest energy that is looked at, so no onset is given. A clear window, in which it stays under 1 just above the plasmon, is looked for only where the plasmon lies under 5 eV.", "At 633 nm, by axis, ε is −4.5 + 24i across c and 2.6 + 22i along c. Depending on the polarisation, it reflects 60% across c and 53% along c, a contrast of 7 points.", "The absorption of a small sphere of it in water has no strong, clear peak between 0.5 and 5 eV, but rises to 50 μm² per μm³ by 5 eV. The sphere's plasmon needs ε₁ near −3.5 and a small ε₂.", "From 1.72 eV to 2.56 eV, ε₁ is negative for one polarisation and positive for another, and that is the widest of several such stretches. But to count as hyperbolic it has to be larger in size than ε₂ in both, and no such range is 0.05 eV wide. Within that stretch it comes nearest at 2.37 eV, where ε is −2.1 + 17i across c and 2.5 + 20i along c."]}, "run_times": {"this_property": ["r²SCAN single point with independent-particle optics (10 atoms, 450 k-points, 125 empty bands, spin-polarised): 1.7 h on 16 vCPUs (AMD EPYC)."]}}